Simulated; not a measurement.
{"formula": "LaGdAu2Ge2", "space_group": "P3m1", "property": "relaxed structure and formation energy", "method": {"name": "r²SCAN", "program": "our DFT code", "known_error": "On alloys and other crystals with few anions or none in our tests, it missed measured formation enthalpies by 0.05 eV per atom and volumes by 1.5% on average. Its competing phases and elements may have used any of our builds. Put on one zero, their energies agreed within 0.13 meV per atom in nine of ten, but about one magnetic run in fifty ended in another state."}, "notes": ["A learned potential took the relaxation's first steps, and DFT finished it. No distortion of lower symmetry was looked for, except any that an order of spins or orbitals brings, so the crystal may be unstable against one.", "The values with spin–orbit coupling rest on a further run, with no atom moved and the spins started along c. All the others leave it out. In our tests on six compounds, our DFT code and VASP differed by 0.01 eV per atom on average in the coupling's effect on the formation energy.", "The hull is built from a list of measured and predicted phases of these elements, in the same method. Most of those were relaxed by a learned potential and then loosely by DFT, which in a few left the potential's cell as it was.", "In our tests the cohesive energies of 22 transition metals missed by 0.4 eV per atom on average, and a compound carries its elements' errors in proportion.", "A label such as Au1 counts that element's sites, in the structure's order.", "Our list of phases has no other structure of this formula, so none was compared.", "r²SCAN can choose the wrong magnetic order in a metal."], "caution": "Some of these results are doubtful; see the notes after them.", "values": {"formation_energy_eV_per_atom": -0.933, "energy_above_hull_meV_per_atom": 0, "cohesive_energy_eV_per_atom": 4.69, "band_gap_eV": 0.0, "states_at_fermi_level_per_eV_per_atom": 0.16, "unenhanced_sommerfeld_coefficient_mJ_per_K2_per_mol_of_atoms": 0.37, "density_g_per_cm3": 10.2, "volume_Å3_per_atom": 22.66, "magnetic_order": "antiferromagnetic", "kind_of_order_is_decided_in_this_method": false, "net_moment_μB_per_formula_unit": 0.0, "formation_energy_with_spin_orbit_eV_per_atom": -0.954, "band_gap_with_spin_orbit_eV": 0.0, "states_at_fermi_level_with_spin_orbit_per_eV_per_atom": 0.15, "dimensions_of_bonding": 3, "is_polar": true, "nearest_neighbours_Å": {"Au–Ge": 2.59, "Gd–Au": 3.06, "La–Ge": 3.13}, "neighbours": {"La": "6 Ge (3 at 3.13 and 3 at 3.45 Å), 6 Au (3 at 3.27 and 3 at 3.42 Å) and 2 Gd at 3.91 and 3.98 Å", "Gd": "6 Au (3 at 3.06 and 3 at 3.24 Å), 6 Ge (3 at 3.08 and 3 at 3.34 Å) and 2 La at 3.91 and 3.98 Å", "Au1": "4 Ge (3 at 2.62 and 1 at 3.35 Å), 3 Gd at 3.06 Å and 3 La at 3.42 Å", "Au2": "3 Ge at 2.59 Å, 3 Gd at 3.24 Å and 3 La at 3.27 Å", "Ge1": "4 Au (3 at 2.59 and 1 at 3.35 Å), 3 Gd at 3.08 Å and 3 La at 3.45 Å", "Ge2": "3 Au at 2.62 Å, 3 La at 3.13 Å and 3 Gd at 3.34 Å"}, "lowest_mixture_of_other_formulas": [{"formula": "GdAuGe", "space_group": "P6_3mc", "share_of_atoms": 0.5, "formation_energy_eV_per_atom": -0.883, "structure_is_by_analogy": true}, {"formula": "LaAuGe", "space_group": "P6_3mc", "share_of_atoms": 0.5, "formation_energy_eV_per_atom": -0.977, "structure_is_from": "the Materials Project"}], "energy_above_that_mixture_meV_per_atom": -3}, "structure": {"cell": {"a": 4.46, "c": 7.891}, "sites": [["La", "1a", 0, 0, 0], ["Gd", "1a", 0, 0, 0.4956], ["Au", "1b", "1/3", "2/3", 0.2853], ["Au", "1c", "2/3", "1/3", 0.7446], ["Ge", "1b", "1/3", "2/3", 0.7092], ["Ge", "1c", "2/3", "1/3", 0.2261]], "relaxed_in": "r²SCAN", "before_relaxation": {"source": "a calculated one from the Open Quantum Materials Database", "space_group": "P3m1", "cell": {"a": 4.518, "c": 7.722}, "sites": [["La", "1a", 0, 0, 0], ["Gd", "1a", 0, 0, 0.4961], ["Au", "1b", "1/3", "2/3", 0.2948], ["Au", "1c", "2/3", "1/3", 0.7505], ["Ge", "1b", "1/3", "2/3", 0.7017], ["Ge", "1c", "2/3", "1/3", 0.2202]]}}, "notes_on_the_results": {"notes": ["The states at the Fermi level are averaged over about 0.1 eV. Its bands overlap so little that this average may be what gives it most of them, so they and the Sommerfeld coefficient are only rough.", "The formation energy is relative to double hcp La, ferromagnetic hcp Gd, fcc Au and diamond Ge.", "The relaxed crystal is itself among the listed phases, one from OQMD.", "The magnetic order is undecided, since the lowest states are too close to rank with confidence.", "It has no gap, as the valence and conduction bands overlap, by at least 0.13 eV.", "With spin–orbit coupling it has no gap, as the valence and conduction bands overlap by at least 0.17 eV. Without it there is none, as they overlap by at least 0.13 eV. The two overlaps come from different k-points, so a change in them needn't all be the coupling's."]}, "run_times": {"relaxation_and_ground_state": ["The learned potential PET-OMat, first guess at the structure, which DFT may not use (6 atoms): 8 s on 4 vCPUs (AMD EPYC).", "Our DFT code, r²SCAN single point, 6 runs (6 atoms, spin-polarised): from 16 s (75 k-points) to 48 s (847 k-points) on 4 vCPUs (Intel Xeon), summing to 2.9 min.", "Our DFT code, r²SCAN single point, 5 runs (spin-polarised): from 16 s (12 atoms, 225 k-points, light settings) to 1.7 min (12 atoms, 486 k-points) on 16 vCPUs (Intel Xeon), summing to 3.8 min.", "Our DFT code, r²SCAN relaxation (6 atoms, 375 k-points, spin-polarised, 6 steps): 30 s on 16 vCPUs (Intel Xeon).", "Our DFT code, r²SCAN single point with band energies, 3 runs (12 atoms, 486 k-points, spin-polarised): from 90 s (bands at 45 k-points) to 2.3 min (bands at 210 k-points) on 16 vCPUs (Intel Xeon), summing to 5.9 min.", "Our DFT code, r²SCAN single point with density of states (12 atoms, 72 k-points, 576-point k-mesh for the density of states, spin-polarised): 83 s on 16 vCPUs (Intel Xeon).", "Our DFT code, r²SCAN+SOC single point with density of states (12 atoms, 72 k-points, 576-point k-mesh for the density of states): 3.3 min on 16 vCPUs (Intel Xeon).", "Our DFT code, r²SCAN+SOC single point with band energies (12 atoms, 72 k-points, bands at 15 k-points): 82 s on 16 vCPUs (Intel Xeon).", "Together these used 4.5 vCPU-hours."]}}